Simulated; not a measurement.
{"formula": "Mg4Au5Sb", "space_group": "P4/mmm", "property": "relaxed structure and formation energy", "method": {"name": "r²SCAN", "program": "dft", "known_error": "On alloys and other crystals with few anions or none in our tests, it missed measured formation enthalpies by 0.05 eV per atom and volumes by 1.5% on average. Its competing phases and elements may have used any of our builds. Put on one zero, their energies agreed within 0.13 meV per atom in nine of ten, but about one magnetic run in fifty ended in another state."}, "notes": ["A learned potential took the relaxation's first steps, and DFT finished it. No distortion of lower symmetry was looked for, except any that an order of spins or orbitals brings, so the crystal may be unstable against one.", "The values with spin–orbit coupling rest on a further run, with no atom moved. All the others leave it out.", "The hull is built from a list of measured and predicted phases of these elements, in the same method. Most of those were relaxed by a learned potential and then loosely by DFT, which in a few left the potential's cell as it was.", "In our tests the cohesive energies of 22 transition metals missed by 0.4 eV per atom on average, and a compound carries its elements' errors in proportion.", "The states at the Fermi level are averaged over about 0.1 eV.", "A label such as Mg1 counts that element's sites, in the structure's order.", "The formation energy is relative to hcp Mg, fcc Au and rhombohedral Sb.", "Our list of phases has no other structure of this formula, so none was compared."], "values": {"formation_energy_eV_per_atom": -0.445, "energy_above_hull_meV_per_atom": 88, "cohesive_energy_eV_per_atom": 3.09, "band_gap_eV": 0.0, "states_at_fermi_level_per_eV_per_atom": 0.27, "unenhanced_sommerfeld_coefficient_mJ_per_K2_per_mol_of_atoms": 0.63, "density_g_per_cm3": 10.81, "volume_Å3_per_atom": 18.5, "magnetic_order": "none", "formation_energy_with_spin_orbit_eV_per_atom": -0.445, "band_gap_with_spin_orbit_eV": 0.0, "states_at_fermi_level_with_spin_orbit_per_eV_per_atom": 0.27, "dimensions_of_bonding": 3, "is_polar": false, "nearest_neighbours_Å": {"Mg–Au": 2.79, "Au–Sb": 3.13}, "neighbours": {"Mg1": "8 Au at 2.85 Å and 6 Mg (2 at 3.21 and 4 at 3.32 Å)", "Mg2": "8 Au (4 at 2.79 and 4 at 2.84 Å) and 1 Mg at 3.21 Å", "Au1": "8 Mg at 2.85 Å and 6 Au (2 at 3.22 and 4 at 3.32 Å)", "Au2": "8 Mg (4 at 2.84 and 4 at 2.85 Å) and 6 Au (1 at 3.09, 1 at 3.22 and 4 at 3.32 Å)", "Au3": "4 Mg at 2.79 Å, 5 Au (1 at 3.09 and 4 at 3.32 Å) and 4 Sb at 3.13 Å", "Sb": "8 Au at 3.13 Å and 4 Sb at 3.32 Å"}, "shortest_distances_of_other_pairs_Å": {"Mg–Sb": 3.56}, "lowest_mixture_of_other_formulas": [{"formula": "Mg2Au3", "space_group": "I4/mmm", "share_of_atoms": 0.5, "formation_energy_eV_per_atom": -0.533, "structure_is_from": "Alexandria"}, {"formula": "MgAuSb", "space_group": "F-43m", "share_of_atoms": 0.3, "formation_energy_eV_per_atom": -0.482, "structure_is_by_analogy": true}, {"formula": "MgAu", "space_group": "Pm-3m", "share_of_atoms": 0.2, "formation_energy_eV_per_atom": -0.61, "structure_is_from": "the Materials Project"}], "energy_above_that_mixture_meV_per_atom": 88}, "structure": {"cell": {"a": 3.324, "c": 16.742}, "sites": [["Mg", "2g", 0, 0, 0.0958], ["Mg", "2g", 0, 0, 0.2873], ["Au", "1c", 0.5, 0.5, 0], ["Au", "2h", 0.5, 0.5, 0.1925], ["Au", "2h", 0.5, 0.5, 0.3769], ["Sb", "1b", 0, 0, 0.5]], "relaxed_in": "r²SCAN", "before_relaxation": {"source": "a calculated one from the Alexandria database", "space_group": "P4/mmm", "cell": {"a": 3.365, "c": 16.725}, "sites": [["Mg", "2g", 0, 0, 0.0963], ["Mg", "2g", 0, 0, 0.2877], ["Au", "1c", 0.5, 0.5, 0], ["Au", "2h", 0.5, 0.5, 0.1928], ["Au", "2h", 0.5, 0.5, 0.3786], ["Sb", "1b", 0, 0, 0.5]]}}, "notes_on_the_results": {"notes": ["No lower state came from starting with parallel spins."]}, "run_times": {"relaxation_and_ground_state": ["The learned potential PET-MAD, first guess at the structure, which DFT may not use (10 atoms): 14 s on 4 vCPUs (AMD EPYC).", "r²SCAN single point, 5 runs (10 atoms): from 11 s (50 k-points, spin-polarised) to 23 s (484 k-points) on 4 vCPUs (AMD EPYC), summing to 89 s.", "r²SCAN relaxation (10 atoms, 256 k-points, 5 steps): 11 s on 16 vCPUs (AMD EPYC).", "r²SCAN single point with band energies (10 atoms, 288 k-points, bands at 141 k-points): 11 s on 16 vCPUs (AMD EPYC).", "r²SCAN single point with density of states (10 atoms, 98 k-points, 784-point k-mesh for the density of states): 18 s on 4 vCPUs (AMD EPYC).", "r²SCAN+SOC single point with density of states (10 atoms, 98 k-points, 784-point k-mesh for the density of states): 20 s on 16 vCPUs (AMD EPYC).", "Together these used 19 vCPU-minutes."]}}